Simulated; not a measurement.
{"material": "AlAs₀.₅₆₂₅P₀.₄₃₇₅/Ge on Ge(110)", "family": "junctions between semiconductors of different families", "design": {"substrate": "Ge", "face": "110", "first": "AlAs0.5625P0.4375", "second": "Ge"}, "junction": "AlAs₀.₅₆₂₅P₀.₄₃₇₅/Ge on Ge(110)", "substrate": "Ge", "face": "110", "method": "VASP. Each layer is strained to the substrate's lattice and relaxed in r²SCAN+rVV10. Its band edges are HSE06's, plus the shift that spin–orbit coupling gives the valence edge in r²SCAN. A superlattice of the two, relaxed in r²SCAN, lines them up. An alloy's conduction edge is the centre of its lowest unfolded valley. Its valence edge comes from the centre of its cell's three top levels, split again by the standard three-band formula, with its parents' calculated splitting under this strain and the cell's own strength of spin–orbit coupling.", "check_against_measurements": {"summary": "Against 14 measured junctions between families, the barrier for holes missed by 0.38 eV on average and by up to 0.75. Ten have germanium or its tin alloy as one side, six of them from one laboratory, and all ten steps came out too large in size. Only two join a III–V to a II–VI, and both came out about 0.2 eV too small. The other two, with silicon and copper chloride, came out 0.6 eV too small, and silicon-rich layers were left out of these rules after that was seen. Ten were measured on (001), where the offset depends on the interface's make-up, and all were calculated on (110). Barriers for electrons missed by 0.34 on average, their changes were no better than predicting none, and the gaps weren't scored.", "properties": {"barrier for holes": {"bar": "missed, with values 0.38 eV off on average against a bar of 0.34, though its error in a change is 0.17 where predicting no change has 0.49", "least_change_taken_as_resolved": "0.65 eV"}}, "failed": {"barrier for electrons": "an error in a change of 0.34 eV, against a bar of 0.17 and 0.33 for predicting no change"}}, "limits": "The atoms are at rest and the interfaces abrupt. Each layer is taken as coherent and uniform, whether or not it could be grown so. This method's gaps are mostly too small, by up to about 0.3 eV in cubic III–V compounds, 0.5 in cubic II–VI ones and 0.9 in ZnO, so it can close a narrow gap that is really open. Real interfaces between families mix and dope each other, which is left out. Against the centre of the top levels in cells of 256 atoms, in r²SCAN without spin–orbit coupling, an alloy's valence edge was mostly within 0.04 eV, but up to 0.12 too low in alloys of very unlike anions, whose highest, partly localised level lay up to 0.18 above it. The small cell also mixes the valleys, so the conduction edge can lie 0.3 eV above the cell's lowest level, and is then uncertain by about 0.1.", "definition": "A barrier is the step in energy that a carrier meets in passing from the first layer into the second, as the mean of the superlattice's two interfaces. For electrons it is the second layer's conduction edge less the first's, and for holes the first layer's valence edge less the second's.", "barriers_eV": {"HSE06": {"electrons": 0.124, "holes": -1.339}, "HSE06 with spin–orbit coupling": {"electrons": 0.124, "holes": -1.398}}, "alignment_as_calculated": "of type II, with electrons in the first layer and holes in the second, whose edges lie 0.59 eV apart (within the method's error of touching), though its smaller barrier is near enough to zero for the method's error to change the type", "first_layer": {"material": "AlAs0.5625P0.4375", "cell": "one special quasirandom structure of 32 atoms", "unstrained_a_by_Vegards_law_A": 5.577, "mean_strain_in_plane_percent": 1.31, "strain_along_growth_axis_percent": -0.77, "mean_tensile_stress_in_plane_GPa": 2.3, "mean_bond_lengths_A": {"Al–As": 2.459, "Al–P": 2.394}, "band_gap_eV": {"HSE06": 2.027, "HSE06 with spin–orbit coupling": 1.99}, "HSE06_valleys_above_conduction_edge_eV": {"X": [0.0, 0.0, 0.03], "Δ": [0.15, 0.15, 0.17], "L": [0.86, 0.86, 1.04, 1.04], "Γ": [1.09]}, "splitting_of_top_two_valence_bands_from_its_parents_under_this_strain_eV": 0.12, "small_cells_own_highest_level_above_the_valence_edge_eV": 0.007, "structure_before_relaxing": {"cell_A": [[7.99, 0.0, 0.0], [0.0, 11.3, 0.0], [0.0, 0.0, 7.826]], "symbols": ["Al", "As", "Al", "As", "Al", "P", "Al", "As", "Al", "As", "Al", "As", "Al", "P", "Al", "P", "Al", "As", "Al", "As", "Al", "As", "Al", "P", "Al", "As", "Al", "P", "Al", "P", "Al", "P"], "positions_A": [[0.0, 0.0, 0.978], [0.0, 1.412, 2.935], [1.998, 2.825, 2.935], [1.998, 4.238, 0.978], [0.0, 0.0, 4.891], [0.0, 1.412, 6.848], [1.998, 2.825, 6.848], [1.998, 4.238, 4.891], [0.0, 5.65, 0.978], [0.0, 7.062, 2.935], [1.998, 8.475, 2.935], [1.998, 9.888, 0.978], [0.0, 5.65, 4.891], [0.0, 7.062, 6.848], [1.998, 8.475, 6.848], [1.998, 9.888, 4.891], [3.995, 0.0, 0.978], [3.995, 1.412, 2.935], [5.993, 2.825, 2.935], [5.993, 4.238, 0.978], [3.995, 0.0, 4.891], [3.995, 1.412, 6.848], [5.993, 2.825, 6.848], [5.993, 4.238, 4.891], [3.995, 5.65, 0.978], [3.995, 7.062, 2.935], [5.993, 8.475, 2.935], [5.993, 9.888, 0.978], [3.995, 5.65, 4.891], [3.995, 7.062, 6.848], [5.993, 8.475, 6.848], [5.993, 9.888, 4.891]]}, "structure_after_relaxing": {"cell_A": [[7.99, 0.0, 0.0], [0.0, 11.3, 0.0], [0.0, 0.0, 7.826]], "symbols": ["Al", "As", "Al", "As", "Al", "P", "Al", "As", "Al", "As", "Al", "As", "Al", "P", "Al", "P", "Al", "As", "Al", "As", "Al", "As", "Al", "P", "Al", "As", "Al", "P", "Al", "P", "Al", "P"], "positions_A": [[-0.049, -0.01, 0.931], [-0.015, 1.396, 2.949], [1.996, 2.815, 2.936], [1.991, 4.258, 0.956], [-0.003, -0.054, 4.938], [-0.016, 1.394, 6.832], [1.953, 2.761, 6.845], [1.991, 4.259, 4.912], [-0.002, 5.7, 0.933], [-0.015, 7.093, 2.949], [1.991, 8.503, 2.984], [1.99, 9.884, 0.957], [-0.048, 5.655, 4.935], [-0.014, 7.095, 6.832], [1.997, 8.424, 6.802], [1.99, 9.883, 4.916], [4.045, -0.046, 0.969], [4.011, 1.396, 2.95], [5.995, 2.861, 2.984], [5.999, 4.256, 0.958], [3.997, -0.09, 4.902], [4.009, 1.4, 6.834], [6.035, 2.806, 6.802], [6.0, 4.257, 4.915], [3.997, 5.691, 0.927], [4.01, 7.093, 2.949], [6.0, 8.547, 2.937], [6.001, 9.881, 0.955], [4.044, 5.646, 4.942], [4.01, 7.095, 6.832], [5.993, 8.467, 6.844], [6.0, 9.883, 4.914]]}}, "second_layer": {"material": "Ge", "cell": "four atoms", "unstrained_a_by_Vegards_law_A": 5.65, "mean_strain_in_plane_percent": 0.0, "strain_along_growth_axis_percent": -0.0, "mean_tensile_stress_in_plane_GPa": -0.1, "mean_bond_lengths_A": {"Ge–Ge": 2.447}, "band_gap_eV": {"HSE06": 0.812, "HSE06 with spin–orbit coupling": 0.716}, "HSE06_valleys_above_conduction_edge_eV": {"L": [-0.0, -0.0, 0.0, 0.0], "Γ": [0.09], "Δ": [0.24, 0.24, 0.24], "X": [0.44, 0.44, 0.44]}, "r2SCAN_splitting_of_top_two_valence_bands_eV": 0.0, "structure_before_relaxing": {"cell_A": [[3.995, 0.0, 0.0], [0.0, 5.65, 0.0], [0.0, 0.0, 3.995]], "symbols": ["Ge", "Ge", "Ge", "Ge"], "positions_A": [[0.0, 0.0, 0.999], [0.0, 1.412, 2.996], [1.998, 2.825, 2.996], [1.998, 4.238, 0.999]]}, "structure_after_relaxing": {"cell_A": [[3.995, 0.0, 0.0], [0.0, 5.65, 0.0], [0.0, 0.0, 3.995]], "symbols": ["Ge", "Ge", "Ge", "Ge"], "positions_A": [[0.0, 0.0, 0.999], [0.0, 1.412, 2.996], [1.998, 2.825, 2.996], [1.998, 4.238, 0.999]]}}, "superlattice_before_relaxing": {"cell_A": [[7.99, 0.0, 0.0], [0.0, 11.3, 0.0], [0.0, 0.0, 31.633]], "symbols": ["Al", "As", "Al", "As", "Al", "P", "Al", "As", "Al", "As", "Al", "As", "Al", "P", "Al", "P", "Al", "As", "Al", "As", "Al", "As", "Al", "P", "Al", "As", "Al", "P", "Al", "P", "Al", "P", "Al", "As", "Al", "As", "Al", "P", "Al", "As", "Al", "As", "Al", "As", "Al", "P", "Al", "P", "Al", "As", "Al", "As", "Al", "As", "Al", "P", "Al", "As", "Al", "P", "Al", "P", "Al", "P", "Ge", "Ge", "Ge", "Ge", "Ge", "Ge", "Ge", "Ge", "Ge", "Ge", "Ge", "Ge", "Ge", "Ge", "Ge", "Ge", "Ge", "Ge", "Ge", "Ge", "Ge", "Ge", "Ge", "Ge", "Ge", "Ge", "Ge", "Ge", "Ge", "Ge", "Ge", "Ge", "Ge", "Ge", "Ge", "Ge", "Ge", "Ge", "Ge", "Ge", "Ge", "Ge", "Ge", "Ge", "Ge", "Ge", "Ge", "Ge", "Ge", "Ge", "Ge", "Ge", "Ge", "Ge", "Ge", "Ge", "Ge", "Ge", "Ge", "Ge", "Ge", "Ge", "Ge", "Ge"], "positions_A": [[7.941, 11.29, 0.931], [7.975, 1.396, 2.949], [1.996, 2.815, 2.936], [1.991, 4.258, 0.956], [7.987, 11.246, 4.938], [7.974, 1.394, 6.832], [1.953, 2.761, 6.845], [1.991, 4.259, 4.912], [7.988, 5.7, 0.933], [7.976, 7.093, 2.949], [1.991, 8.503, 2.984], [1.99, 9.884, 0.957], [7.943, 5.655, 4.935], [7.976, 7.095, 6.832], [1.997, 8.424, 6.802], [1.99, 9.883, 4.916], [4.045, 11.254, 0.969], [4.011, 1.396, 2.95], [5.995, 2.861, 2.984], [5.999, 4.256, 0.958], [3.997, 11.21, 4.902], [4.009, 1.4, 6.834], [6.035, 2.806, 6.802], [6.0, 4.257, 4.915], [3.997, 5.691, 0.927], [4.01, 7.093, 2.949], [6.0, 8.547, 2.937], [6.001, 9.881, 0.955], [4.044, 5.646, 4.942], [4.01, 7.095, 6.832], [5.993, 8.467, 6.844], [6.0, 9.883, 4.914], [7.941, 11.29, 8.757], [7.975, 1.396, 10.775], [1.996, 2.815, 10.763], [1.991, 4.258, 8.783], [7.987, 11.246, 12.764], [7.974, 1.394, 14.659], [1.953, 2.761, 14.671], [1.991, 4.259, 12.739], [7.988, 5.7, 8.76], [7.976, 7.093, 10.775], [1.991, 8.503, 10.81], [1.99, 9.884, 8.783], [7.943, 5.655, 12.761], [7.976, 7.095, 14.659], [1.997, 8.424, 14.628], [1.99, 9.883, 12.743], [4.045, 11.254, 8.796], [4.011, 1.396, 10.777], [5.995, 2.861, 10.81], [5.999, 4.256, 8.785], [3.997, 11.21, 12.729], [4.009, 1.4, 14.66], [6.035, 2.806, 14.628], [6.0, 4.257, 12.741], [3.997, 5.691, 8.754], [4.01, 7.093, 10.775], [6.0, 8.547, 10.763], [6.001, 9.881, 8.781], [4.044, 5.646, 12.768], [4.01, 7.095, 14.659], [5.993, 8.467, 14.67], [6.0, 9.883, 12.74], [7.99, 0.0, 16.651], [7.99, 1.412, 18.649], [1.998, 2.825, 18.649], [1.998, 4.238, 16.651], [7.99, 0.0, 20.647], [7.99, 1.412, 22.644], [1.998, 2.825, 22.644], [1.998, 4.238, 20.647], [7.99, 0.0, 24.642], [7.99, 1.412, 26.639], [1.998, 2.825, 26.639], [1.998, 4.238, 24.642], [7.99, 0.0, 28.637], [7.99, 1.412, 30.634], [1.998, 2.825, 30.634], [1.998, 4.238, 28.637], [7.99, 5.65, 16.651], [7.99, 7.062, 18.649], [1.998, 8.475, 18.649], [1.998, 9.888, 16.651], [7.99, 5.65, 20.647], [7.99, 7.062, 22.644], [1.998, 8.475, 22.644], [1.998, 9.888, 20.647], [7.99, 5.65, 24.642], [7.99, 7.062, 26.639], [1.998, 8.475, 26.639], [1.998, 9.888, 24.642], [7.99, 5.65, 28.637], [7.99, 7.062, 30.634], [1.998, 8.475, 30.634], [1.998, 9.888, 28.637], [3.995, 0.0, 16.651], [3.995, 1.412, 18.649], [5.993, 2.825, 18.649], [5.993, 4.238, 16.651], [3.995, 0.0, 20.647], [3.995, 1.412, 22.644], [5.993, 2.825, 22.644], [5.993, 4.238, 20.647], [3.995, 0.0, 24.642], [3.995, 1.412, 26.639], [5.993, 2.825, 26.639], [5.993, 4.238, 24.642], [3.995, 0.0, 28.637], [3.995, 1.412, 30.634], [5.993, 2.825, 30.634], [5.993, 4.238, 28.637], [3.995, 5.65, 16.651], [3.995, 7.062, 18.649], [5.993, 8.475, 18.649], [5.993, 9.888, 16.651], [3.995, 5.65, 20.647], [3.995, 7.062, 22.644], [5.993, 8.475, 22.644], [5.993, 9.888, 20.647], [3.995, 5.65, 24.642], [3.995, 7.062, 26.639], [5.993, 8.475, 26.639], [5.993, 9.888, 24.642], [3.995, 5.65, 28.637], [3.995, 7.062, 30.634], [5.993, 8.475, 30.634], [5.993, 9.888, 28.637]]}, "superlattice_after_relaxing": {"cell_A": [[7.99, 0.0, 0.0], [0.0, 11.3, 0.0], [0.0, 0.0, 31.633]], "symbols": ["Al", "As", "Al", "As", "Al", "P", "Al", "As", "Al", "As", "Al", "As", "Al", "P", "Al", "P", "Al", "As", "Al", "As", "Al", "As", "Al", "P", "Al", "As", "Al", "P", "Al", "P", "Al", "P", "Al", "As", "Al", "As", "Al", "P", "Al", "As", "Al", "As", "Al", "As", "Al", "P", "Al", "P", "Al", "As", "Al", "As", "Al", "As", "Al", "P", "Al", "As", "Al", "P", "Al", "P", "Al", "P", "Ge", "Ge", "Ge", "Ge", "Ge", "Ge", "Ge", "Ge", "Ge", "Ge", "Ge", "Ge", "Ge", "Ge", "Ge", "Ge", "Ge", "Ge", "Ge", "Ge", "Ge", "Ge", "Ge", "Ge", "Ge", "Ge", "Ge", "Ge", "Ge", "Ge", "Ge", "Ge", "Ge", "Ge", "Ge", "Ge", "Ge", "Ge", "Ge", "Ge", "Ge", "Ge", "Ge", "Ge", "Ge", "Ge", "Ge", "Ge", "Ge", "Ge", "Ge", "Ge", "Ge", "Ge", "Ge", "Ge", "Ge", "Ge", "Ge", "Ge", "Ge", "Ge", "Ge", "Ge"], "positions_A": [[7.937, 11.228, 0.977], [7.974, 1.305, 3.008], [1.997, 2.704, 2.96], [1.999, 4.182, 1.003], [7.987, 11.158, 4.98], [7.975, 1.315, 6.863], [1.953, 2.681, 6.854], [1.991, 4.178, 4.919], [7.99, 5.616, 0.986], [7.974, 7.011, 2.997], [1.994, 8.408, 3.009], [1.998, 9.848, 1.012], [7.943, 5.573, 4.972], [7.977, 7.014, 6.863], [1.998, 8.341, 6.819], [1.989, 9.799, 4.935], [4.049, 11.227, 0.965], [4.012, 1.304, 2.99], [5.994, 2.756, 3.02], [5.992, 4.186, 1.017], [3.997, 11.121, 4.933], [4.008, 1.321, 6.856], [6.035, 2.724, 6.817], [6.001, 4.176, 4.934], [3.996, 5.619, 0.993], [4.012, 7.011, 3.01], [5.996, 8.458, 2.959], [5.993, 9.833, 0.998], [4.044, 5.561, 4.983], [4.009, 7.014, 6.865], [5.993, 8.383, 6.857], [6.001, 9.799, 4.931], [7.942, 11.209, 8.78], [7.976, 1.314, 10.796], [1.996, 2.728, 10.761], [1.991, 4.176, 8.788], [7.988, 11.15, 12.775], [7.982, 1.328, 14.651], [1.946, 2.713, 14.677], [1.992, 4.174, 12.721], [7.988, 5.617, 8.783], [7.976, 7.014, 10.794], [1.992, 8.42, 10.808], [1.991, 9.806, 8.79], [7.945, 5.558, 12.769], [7.983, 7.013, 14.655], [1.998, 8.361, 14.633], [1.99, 9.797, 12.731], [4.045, 11.174, 8.815], [4.011, 1.315, 10.799], [5.996, 2.775, 10.809], [5.999, 4.176, 8.793], [3.997, 11.113, 12.742], [4.002, 1.346, 14.653], [6.043, 2.75, 14.633], [6.0, 4.171, 12.726], [3.997, 5.608, 8.778], [4.011, 7.014, 10.794], [5.999, 8.465, 10.751], [6.002, 9.804, 8.78], [4.042, 5.548, 12.774], [4.003, 7.011, 14.65], [5.993, 8.376, 14.631], [6.001, 9.797, 12.711], [7.988, 0.03, 16.648], [7.991, 1.518, 18.606], [1.998, 2.939, 18.638], [1.987, 4.268, 16.586], [7.99, 0.095, 20.608], [7.99, 1.503, 22.614], [1.998, 2.917, 22.64], [1.998, 4.327, 20.644], [7.99, 0.094, 24.616], [7.991, 1.508, 26.612], [1.997, 2.925, 26.637], [1.997, 4.333, 24.635], [7.99, 0.107, 28.611], [7.982, 1.433, 30.658], [1.998, 2.837, 30.577], [1.998, 4.343, 28.639], [7.989, 5.706, 16.65], [7.991, 7.165, 18.622], [1.994, 8.581, 18.637], [1.992, 9.891, 16.579], [7.99, 5.738, 20.616], [7.99, 7.155, 22.615], [1.997, 8.569, 22.633], [1.999, 9.982, 20.637], [7.99, 5.746, 24.616], [7.991, 7.154, 26.616], [1.997, 8.569, 26.635], [1.997, 9.98, 24.634], [7.988, 5.761, 28.621], [7.987, 7.102, 30.662], [1.998, 8.505, 30.58], [1.998, 9.993, 28.631], [3.997, -0.002, 16.7], [3.994, 1.514, 18.626], [5.992, 2.936, 18.625], [6.002, 4.27, 16.574], [3.995, 0.097, 20.625], [3.996, 1.504, 22.625], [5.992, 2.918, 22.634], [5.992, 4.326, 20.634], [3.995, 0.093, 24.621], [3.995, 1.509, 26.613], [5.993, 2.922, 26.634], [5.993, 4.332, 24.632], [3.996, 0.108, 28.608], [4.004, 1.432, 30.652], [5.992, 2.853, 30.573], [5.993, 4.346, 28.631], [3.996, 5.688, 16.633], [3.994, 7.162, 18.605], [5.996, 8.577, 18.639], [5.997, 9.893, 16.585], [3.995, 5.742, 20.609], [3.995, 7.156, 22.612], [5.993, 8.57, 22.639], [5.991, 9.98, 20.639], [3.995, 5.746, 24.614], [3.994, 7.154, 26.615], [5.993, 8.566, 26.649], [5.993, 9.979, 24.644], [3.998, 5.762, 28.621], [3.999, 7.103, 30.665], [5.993, 8.531, 30.625], [5.992, 9.995, 28.648]]}, "run_times": ["r²SCAN+rVV10 relaxation of a strained layer in VASP, 2 runs (4 to 32 atoms): 65 to 1,074 s each on 16 vCPUs (AMD EPYC, Intel Xeon).", "r²SCAN and HSE06 levels of a strained layer in VASP, 2 runs (4 to 32 atoms): 246 to 423 s each on 16 vCPUs (AMD EPYC, Intel Xeon).", "r²SCAN levels of a strained layer, without and with spin–orbit coupling, in VASP, 2 runs (4 to 32 atoms): 62 to 228 s each on 16 vCPUs (AMD EPYC, Intel Xeon).", "r²SCAN relaxation of the superlattice in VASP (128 atoms): 1,881 s on 60 vCPUs (AMD EPYC)."]}